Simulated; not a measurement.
{"formula": "La4FeSb2Se10", "space_group": "Pbcm", "property": "magnetic order and moments", "units": {"net spin moment": "μB per formula unit", "spin moment of Fe": "μB"}, "notes": ["An atom's calculated moment is the spin within a sphere whose radius is about 0.4 of its shortest bond. That isn't what is measured: in an ionic crystal it leaves out part of the ion's spin, a tenth in one test. So no difference from a measured moment is worked out.", "The measured volume is a single paper's, mostly at room temperature, and other papers' can differ from it by 1 or 2%.", "A ground state's magnetic order is among collinear orders.", "A ground state's net spin moment is of the spins alone.", "A ground state's spin moment of Fe is of the spin within an atomic sphere.", "A hybrid's magnetic order is among a few collinear orders from r²SCAN's search.", "The starting structure is a measured one from the Crystallography Open Database, with 68 atoms in the primitive cell.", "The ground states with a U are in PBE+U (U = 3.5 eV on Fe).", "Each ground state has the lowest of a few collinear magnetic orders, which needn't be the real crystal's.", "A method without structure_from relaxed the crystal itself. Its time sums all of its runs on this crystal, with any search of magnetic orders. A method with structure_from starts from that ground state, whose runs its time leaves out, and so does one with relaxed_again_from, which then relaxes the crystal by its own method. Runs on elements and free atoms, which many crystals share, are mostly left out too. Machines differ, so like runs' times can differ severalfold. K-points are counted before symmetry."], "caution": "Some of these results are doubtful; see the notes after them.", "calculated": {"the local density approximation": [{"method": "LDA", "program": "our DFT code", "qualified_as": {"net spin moment": "in its own antiferromagnetic order"}, "notes": ["The ground state's runs didn't search the filling of the open d or f shell, so a state of lower energy, perhaps with a gap, may have been missed."], "values": {"magnetic order": "antiferromagnetic", "net spin moment": 0.0, "spin moment of Fe": 2.81}, "volume_above_measured_percent": -6.7, "vCPU_hours": 26, "longest_run": "Our DFT code, LDA single point with band energies (136 atoms, 30 k-points, bands at 27 k-points, spin-polarised): 16 min on 16 vCPUs (AMD EPYC)"}], "GGAs": [{"method": "BLYP", "program": "our DFT code", "qualified_as": {"net spin moment": "in its own antiferromagnetic order"}, "caution": "Some of these results are doubtful; see the notes after them.", "values": {"magnetic order": "antiferromagnetic", "net spin moment": 0.0, "spin moment of Fe": 3.1}, "volume_above_measured_percent": 10.6, "vCPU_hours": 30, "longest_run": "Our DFT code, BLYP single point with band energies (68 atoms, 24 k-points, bands at 40 k-points, spin-polarised): 10 min on 16 vCPUs (AMD EPYC)", "notes_on_the_results": {"notes": ["The order that is lowest in the list has no final run to set against this one, so the pattern of the opposed spins is in doubt."]}}, {"method": "PBE", "program": "our DFT code", "qualified_as": {"net spin moment": "in its own antiferromagnetic order"}, "values": {"magnetic order": "antiferromagnetic", "net spin moment": 0.0, "spin moment of Fe": 3.05}, "volume_above_measured_percent": 1.6, "vCPU_hours": 20, "longest_run": "Our DFT code, PBE single point with band energies (136 atoms, 12 k-points, bands at 39 k-points, spin-polarised): 17 min on 16 vCPUs (AMD EPYC)"}, {"method": "PBEsol", "program": "our DFT code", "qualified_as": {"net spin moment": "in its own antiferromagnetic order"}, "values": {"magnetic order": "antiferromagnetic", "net spin moment": 0.0, "spin moment of Fe": 2.94}, "volume_above_measured_percent": -4.1, "vCPU_hours": 25, "longest_run": "Our DFT code, PBEsol single point with band energies (136 atoms, 18 k-points, bands at 17 k-points, spin-polarised): 21 min on 16 vCPUs (Intel Xeon)"}, {"method": "revPBE", "program": "our DFT code", "qualified_as": {"net spin moment": "in its own antiferromagnetic order"}, "values": {"magnetic order": "antiferromagnetic", "net spin moment": 0.0, "spin moment of Fe": 3.11}, "volume_above_measured_percent": 4.5, "vCPU_hours": 21, "longest_run": "Our DFT code, revPBE single point (136 atoms, 6 k-points, spin-polarised, light settings): 14 min on 16 vCPUs (Intel Xeon)"}, {"method": "RPBE", "program": "our DFT code", "qualified_as": {"net spin moment": "in its own antiferromagnetic order"}, "caution": "Some of these results are doubtful; see the notes after them.", "values": {"magnetic order": "antiferromagnetic", "net spin moment": 0.0, "spin moment of Fe": 3.13}, "volume_above_measured_percent": 5.7, "vCPU_hours": 29, "longest_run": "Our DFT code, RPBE single point with band energies (68 atoms, 24 k-points, bands at 48 k-points, spin-polarised): 10 min on 16 vCPUs (Intel Xeon)", "notes_on_the_results": {"notes": ["The order that is lowest in the list has no final run to set against this one, so the pattern of the opposed spins is in doubt."]}}], "GGAs with dispersion forces": [{"method": "PBE+D3", "program": "our DFT code", "qualified_as": {"net spin moment": "in its own antiferromagnetic order"}, "caution": "Some of these results are doubtful; see the notes after them.", "values": {"magnetic order": "antiferromagnetic", "net spin moment": 0.0, "spin moment of Fe": 3.02}, "volume_above_measured_percent": -2.1, "vCPU_hours": 21, "longest_run": "Our DFT code, PBE+D3 single point with band energies (136 atoms, 12 k-points, bands at 30 k-points, spin-polarised): 18 min on 16 vCPUs (AMD EPYC)"}, {"method": "revPBE+D3", "program": "our DFT code", "qualified_as": {"net spin moment": "in its own antiferromagnetic order"}, "caution": "Some of these results are doubtful; see the notes after them.", "values": {"magnetic order": "antiferromagnetic", "net spin moment": 0.0, "spin moment of Fe": 3.04}, "volume_above_measured_percent": -3.0, "vCPU_hours": 22, "longest_run": "Our DFT code, revPBE+D3 single point with band energies (136 atoms, 12 k-points, bands at 35 k-points, spin-polarised): 22 min on 16 vCPUs (AMD EPYC)"}], "meta-GGAs": [{"method": "r²SCAN", "program": "our DFT code", "qualified_as": {"net spin moment": "in its own antiferromagnetic order"}, "values": {"magnetic order": "antiferromagnetic", "net spin moment": 0.0, "spin moment of Fe": 3.25}, "volume_above_measured_percent": 2.1, "vCPU_hours": 40, "longest_run": "Our DFT code, r²SCAN single point with band energies (136 atoms, 12 k-points, bands at 44 k-points, spin-polarised): 40 min on 16 vCPUs (Intel Xeon)"}, {"method": "r²SCAN+D3", "program": "our DFT code", "qualified_as": {"net spin moment": "in its own antiferromagnetic order"}, "caution": "Some of these results are doubtful; see the notes after them.", "values": {"magnetic order": "antiferromagnetic", "net spin moment": 0.0, "spin moment of Fe": 3.23}, "volume_above_measured_percent": -0.1, "vCPU_hours": 31, "longest_run": "Our DFT code, r²SCAN+D3 single point with band energies (136 atoms, 12 k-points, bands at 29 k-points, spin-polarised): 22 min on 16 vCPUs (Intel Xeon)"}, {"method": "r²SCAN+D4", "program": "our DFT code", "qualified_as": {"net spin moment": "in its own antiferromagnetic order"}, "values": {"magnetic order": "antiferromagnetic", "net spin moment": 0.0, "spin moment of Fe": 3.24}, "volume_above_measured_percent": 0.6, "vCPU_hours": 33, "longest_run": "Our DFT code, r²SCAN+D4 single point with band energies (136 atoms, 12 k-points, bands at 44 k-points, spin-polarised): 31 min on 16 vCPUs (AMD EPYC)"}, {"method": "r²SCAN+rVV10", "program": "our DFT code", "qualified_as": {"net spin moment": "in its own antiferromagnetic order"}, "values": {"magnetic order": "antiferromagnetic", "net spin moment": 0.0, "spin moment of Fe": 3.24}, "volume_above_measured_percent": 0.2, "vCPU_hours": 35, "longest_run": "Our DFT code, r²SCAN+rVV10 single point with band energies (136 atoms, 12 k-points, bands at 29 k-points, spin-polarised): 19 min on 16 vCPUs (Intel Xeon)"}], "functionals with a Hubbard U": [{"method": "PBE+U", "program": "our DFT code", "qualified_as": {"net spin moment": "in its own antiferromagnetic order"}, "values": {"magnetic order": "antiferromagnetic", "net spin moment": 0.0, "spin moment of Fe": 3.36}, "volume_above_measured_percent": 2.8, "vCPU_hours": 22, "longest_run": "Our DFT code, PBE+U search for the lowest filling of the orbitals (68 atoms, 2 k-points, spin-polarised, light settings): 13 min on 16 vCPUs (AMD EPYC)"}], "hybrid functionals": [{"method": "B3LYP", "program": "our DFT code", "qualified_as": {"net spin moment": "in its own antiferromagnetic order"}, "values": {"magnetic order": "antiferromagnetic", "net spin moment": 0.0, "spin moment of Fe": 3.38}, "volume_above_measured_percent": 8.6, "vCPU_hours": 172, "longest_run": "Our DFT code, B3LYP single point (68 atoms, 2 k-points, spin-polarised): 1.8 h on 32 vCPUs (Intel Xeon)"}, {"method": "HSE06", "program": "our DFT code", "qualified_as": {"net spin moment": "in its own antiferromagnetic order"}, "values": {"magnetic order": "antiferromagnetic", "net spin moment": 0.0, "spin moment of Fe": 3.42}, "volume_above_measured_percent": 1.3, "vCPU_hours": 219, "longest_run": "Our DFT code, HSE06 single point (68 atoms, 2 k-points, spin-polarised): 3.0 h on 32 vCPUs (Intel Xeon)"}, {"method": "HSE06+D3", "program": "our DFT code", "qualified_as": {"magnetic order": "its energy against the other sort of order wasn't established", "net spin moment": "in its own antiferromagnetic order"}, "caution": "Some of these results are doubtful; see the notes after them.", "values": {"magnetic order": "antiferromagnetic", "net spin moment": 0.0, "spin moment of Fe": 3.39}, "volume_above_measured_percent": -3.4, "vCPU_hours": 161, "longest_run": "Our DFT code, HSE06+D3 single point (68 atoms, 2 k-points, spin-polarised): 1.7 h on 32 vCPUs (AMD EPYC)"}, {"method": "HSEsol", "program": "our DFT code", "qualified_as": {"net spin moment": "in its own antiferromagnetic order"}, "values": {"magnetic order": "antiferromagnetic", "net spin moment": 0.0, "spin moment of Fe": 3.37}, "volume_above_measured_percent": -2.3, "vCPU_hours": 680, "longest_run": "Our DFT code, HSEsol relaxation (68 atoms, 2 k-points, spin-polarised, 8 steps): 6.2 h on 32 vCPUs (AMD EPYC)"}, {"method": "PBE0", "program": "our DFT code", "qualified_as": {"net spin moment": "in its own antiferromagnetic order"}, "values": {"magnetic order": "antiferromagnetic", "net spin moment": 0.0, "spin moment of Fe": 3.42}, "volume_above_measured_percent": 1.4, "vCPU_hours": 164, "longest_run": "Our DFT code, PBE0 single point (68 atoms, 2 k-points, spin-polarised): 1.9 h on 32 vCPUs (Intel Xeon)"}, {"method": "r²SCAN0", "program": "our DFT code", "qualified_as": {"net spin moment": "in its own antiferromagnetic order"}, "values": {"magnetic order": "antiferromagnetic", "net spin moment": 0.0, "spin moment of Fe": 3.5}, "volume_above_measured_percent": 2.1, "vCPU_hours": 132, "longest_run": "Our DFT code, r²SCAN0 single point (68 atoms, 2 k-points, spin-polarised): 79 min on 32 vCPUs (AMD EPYC)"}, {"method": "r²SCANh", "program": "our DFT code", "qualified_as": {"net spin moment": "in its own antiferromagnetic order"}, "values": {"magnetic order": "antiferromagnetic", "net spin moment": 0.0, "spin moment of Fe": 3.37}, "volume_above_measured_percent": 2.2, "vCPU_hours": 146, "longest_run": "Our DFT code, r²SCANh single point (68 atoms, 2 k-points, spin-polarised): 1.7 h on 32 vCPUs (AMD EPYC)"}]}, "without_a_value": [{"methods": ["AM05 in VASP", "BEEF-vdW in VASP", "vdW-DF2 in VASP", "rev-vdW-DF2 in VASP", "optB86b-vdW in VASP", "optB88-vdW in VASP", "vdW-DF-cx in VASP", "vdW-DF3-opt2 in VASP", "rVV10 in VASP", "LAK in VASP", "PBEsol in VASP", "r²SCAN in VASP", "r²SCAN in ABINIT", "PBE in VASP", "revTPSS in VASP"], "why": "It gave no result. It was stopped before it finished."}, {"methods": ["SCAN in VASP"], "why": "Our set-up doesn't run it."}, {"methods": ["MS2 in VASP"], "why": "It gave no result. VASP ran short of memory."}, {"methods": ["r²SCAN-L in VASP"], "why": "Our set-up doesn't run it."}, {"methods": ["OFR2 in VASP"], "why": "Our set-up doesn't run it."}, {"methods": ["linear response for U and V", "linear response for U and V in r²SCAN"], "why": "Our set-up doesn't run it: At this cell's size and symmetry, the linear response could outlast the time that a run is given here."}], "notes_on_the_results": {"notes_on_several_methods": [{"methods": ["PBE+D3", "revPBE+D3", "r²SCAN+D3", "HSE06+D3"], "note": "D3's coefficients change steeply with this crystal's size, which may have given it a false cell, energy, modulus or magnetic order."}]}}